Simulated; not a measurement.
{"formula": "Y5PS4", "space_group": "I4/m", "property": "relaxed structure and formation energy", "method": {"name": "r²SCAN", "program": "dft", "known_error": "On compounds other than oxides and halides in our tests, it missed measured formation enthalpies by 0.06 eV per atom and volumes by 1.6% on average. Its competing phases and elements may have used one too. Put on one zero, their energies agreed within 0.13 meV per atom in nine of ten, but about one magnetic run in fifty ended in another state."}, "notes": ["A learned potential took the relaxation's first steps, and DFT finished it. No distortion of lower symmetry was looked for, except any that an order of spins or orbitals brings, so the crystal may be unstable against one.", "The hull is built from a list of measured and predicted phases of these elements, in the same method. Most of those were relaxed by a learned potential and then loosely by DFT, which in a few left the potential's cell as it was.", "In our tests the cohesive energies of 22 transition metals missed by 0.4 eV per atom on average, and a compound carries its elements' errors in proportion.", "The states at the Fermi level are averaged over about 0.1 eV.", "A label such as Y1 counts that element's sites, in the structure's order.", "The formation energy is relative to hcp Y (ferromagnetic in r²SCAN, unlike the real metal; the moments lower that metal by about 40 meV per Y atom), black P (measured enthalpies usually start from red P or else from white P, which lies higher) and orthorhombic S₈.", "Our list of phases has no other structure of this formula, so none was compared."], "structure": {"cell": {"a": 8.795, "c": 5.553}, "sites": [["Y", "2a", 0, 0, 0], ["Y", "8h", 0.2052, 0.4009, 0], ["P", "2b", 0, 0, 0.5], ["S", "8h", 0.0984, 0.6985, 0]], "relaxed_in": "r²SCAN", "before_relaxation": {"source": "a calculated one from the Alexandria database", "space_group": "I4/m", "cell": {"a": 8.811, "c": 5.569}, "sites": [["Y", "2a", 0, 0, 0], ["Y", "8h", 0.205, 0.4012, 0], ["P", "2b", 0, 0, 0.5], ["S", "8h", 0.0987, 0.6986, 0]]}}, "values": {"formation_energy_eV_per_atom": -2.226, "energy_above_hull_meV_per_atom": 1, "cohesive_energy_eV_per_atom": 5.81, "band_gap_eV": 0.0, "states_at_fermi_level_per_eV_per_atom": 0.43, "unenhanced_sommerfeld_coefficient_mJ_per_K2_per_mol_of_atoms": 1.01, "density_g_per_cm3": 4.67, "volume_Å3_per_atom": 21.48, "magnetic_order": "none", "dimensions_of_bonding": 3, "is_polar": false, "nearest_neighbours_Å": {"Y–P": 2.74, "Y–S": 2.78}, "neighbours": {"Y1": "2 P at 2.78 Å and 4 S at 2.79 Å [YP₂S₄ octahedron]", "Y2": "1 P at 2.74 Å and 5 S (3 at 2.78, 1 at 2.79 and 1 at 2.81 Å) [YPS₅ octahedron]", "P": "6 Y (4 at 2.74 and 2 at 2.78 Å)", "S": "6 Y (3 at 2.78, 2 at 2.79 and 1 at 2.81 Å)"}, "shortest_distances_of_other_pairs_Å": {"Y–Y": 3.87}, "lowest_mixture_of_other_formulas": [{"formula": "Y6PS5", "space_group": "C2/m", "share_of_atoms": 0.6, "formation_energy_eV_per_atom": -2.235, "structure_is_from": "Alexandria"}, {"formula": "Y4PS3", "space_group": "I4/mmm", "share_of_atoms": 0.4, "formation_energy_eV_per_atom": -2.216, "structure_is_from": "Alexandria"}], "energy_above_that_mixture_meV_per_atom": 1}, "notes_on_the_results": {"notes": ["Through its 2 P and 4 S, Y1 shares edges with 12 Y, and corners with 6 Y (Y–P/S–Y 178 to 180°). Through its 1 P and 5 S, Y2 shares edges with 12 Y, and corners with 6 Y (Y–P/S–Y 178 to 180°).", "The relaxed crystal is itself among the listed phases, one from Alexandria.", "No lower state came from starting with parallel spins."]}, "run_times": {"relaxation_and_ground_state": ["The learned potential PET-MAD, first guess at the structure, which DFT may not use (10 atoms): 10 s on 4 vCPUs (AMD EPYC).", "r²SCAN single point, 5 runs (10 atoms): from 7 s (160 k-points, light settings) to 17 s (160 k-points, spin-polarised, light settings) on 4 vCPUs (AMD EPYC), summing to 58 s.", "r²SCAN relaxation (10 atoms, 180 k-points, 4 steps): 8 s on 16 vCPUs (AMD EPYC).", "r²SCAN single point with band energies (10 atoms, 256 k-points, bands at 191 k-points): 12 s on 16 vCPUs (AMD EPYC).", "Together these used 9.9 vCPU-minutes."]}}